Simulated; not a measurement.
{"formula": "Sr2CeThAs4", "space_group": "P2/m", "property": "band gap under pressure", "method": {"name": "r²SCAN+rVV10, from cells of slightly less and more volume with the shape and atoms relaxed, at 0 K", "program": "dft", "known_error": "In our tests of r²SCAN on nine mostly stiff crystals without moments, the gap's dE/d ln V was on average 1.0 eV from the measured one and its dE/dP 7 meV per GPa, though a soft crystal's error per GPa can be many times that."}, "notes": ["The slopes leave out spin–orbit coupling, which can change them.", "The remaining notes are on the crystal's structure and ground state.", "r²SCAN leaves the 4f electron of trivalent Ce at the Fermi level, which can make an insulator a metal. A partly filled 4f shell has several states in r²SCAN, and a calculation can end in one that is up to 0.1 eV per atom above the lowest.", "With spin–orbit coupling a gap in r²SCAN+rVV10 is usually too narrow, so it needn't be nearer the real one than the gap without."], "caution": "Some of these results are doubtful; see the notes after them.", "values": {"gap_slope_with_pressure_meV_per_GPa": 11.3, "gap_slope_with_log_volume_eV": -0.72, "least_direct_gap_slope_with_log_volume_eV": -1.12, "hydrostatic_bulk_modulus_GPa": 63.4}, "structure": {"cell": {"a": 7.491, "b": 4.327, "c": 7.547, "beta": 109.34}, "sites": [["Sr", "1a", 0, 0, 0], ["Sr", "1e", 0.5, 0.5, 0], ["Ce", "1f", 0, 0.5, 0.5], ["Th", "1g", 0.5, 0, 0.5], ["As", "2m", 0.2374, 0, 0.7226], ["As", "2n", 0.2548, 0.5, 0.2742]], "relaxed_in": "r²SCAN+rVV10", "starting_structure": "a calculated one from the Alexandria database"}, "ground_state": {"method": "r²SCAN+rVV10", "program": "dft", "energy_above_hull_meV_per_atom": 1, "band_gap_eV": 0.64, "band_gap_with_spin_orbit_eV": 0.53, "magnetic_order": "none"}, "notes_on_the_results": {"notes": ["With 2% less and more volume (steps of 0.02 in ln V), and the shape and atoms relaxed, the pressure changes by +1.32 and −1.21 GPa, which is a bulk modulus of 63.4 GPa. Each 1% of volume changes a by 0.31%, b by 0.31% and c by 0.37%, and the angles too.", "The r²SCAN+rVV10 gap changes by +14 meV when squeezed and by −15 meV when stretched, so dE/d ln V is −0.72 eV and dE/dP is 11.3 meV per GPa.", "The least direct gap changes by +23 meV when squeezed and by −22 meV when stretched, so its dE/d ln V is −1.12 eV and its dE/dP is 17.6 meV per GPa.", "A slope of under 1 eV in the volume is within the method's error, so even its sign is unsure.", "The remaining notes are on the crystal's structure and ground state.", "At its size, the gap in r²SCAN+rVV10 is typically 20 to 40% too narrow, by our tests, and can be under half the real one.", "Its Ce comes out tetravalent, with no moment, which is doubtful in a compound without N, O, F or Cl: in our tests Ce was trivalent in all 30 such compounds that had a gap and a measured structure, though most of their formulas ask for that. So the real crystal, if it exists, may have moments on Ce, and then a narrower gap or none, whatever the method's usual error."]}, "run_times": {"this_property": ["r²SCAN+rVV10 relaxation in a fixed cell, 7 runs (8 atoms, 168 k-points): from 7 s (2 steps) to 19 s (3 steps) on 16 vCPUs, summing to 92 s.", "r²SCAN+rVV10 single point with band energies, 2 runs (8 atoms, bands at 46 k-points): 10 s (96 k-points) and 14 s (120 k-points) on 16 vCPUs (Intel Xeon).", "r²SCAN+rVV10 single point with band energies (8 atoms, 96 k-points, bands at 46 k-points): 30 s on 4 vCPUs (Intel Xeon).", "Together these used 33 vCPU-minutes."]}}